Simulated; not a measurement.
{"reaction": "Al(NiPr2)3 → Al(NHiPr)(NiPr2)2 + propene", "what": "Loss of an alkene from NiPr2 in tris(diisopropylamido)aluminium, in the gas", "ligands": {"NiPr2": "diisopropylamido", "NHiPr": "isopropylamido"}, "about": "Each species is calculated as one uncharged molecule in vacuum, in its lowest form found, whatever its form in a real solid, liquid or vapour. Molecules are chosen to fill series, and some have never been made.", "series": ["Loss of an alkene from NiPr2 in M(NiPr2)3, in the gas", "Loss of an alkene from X in AlX3, in the gas", "Loss of an alkene from NiPr2 in Al(NiPr2)Z2, in the gas"], "method": {"program": "The DFT code, in Gaussian basis sets, with all electrons and scalar relativity (X2C).", "structures": "Shapes, conformers and spins were searched with the learned potential OrbMol-v2. The lowest few of each spin were then relaxed in PBE0-D3(BJ), which also gave the harmonic vibrations. That used x2c-TZVPPall on C and H, and the energies' basis on other atoms.", "energies": "Single points on those structures, each with a search for lower electronic states, in x2c-TZVPPall (quadruple zeta from K on) with added diffuse functions, and with no counterpoise correction. Open shells are unrestricted, and so is a singlet where that lowers it. Each species has the spin that is lowest in ωB97M-V, which is the main method. ωB97M(2) is a double hybrid.", "thermal_terms": "An ideal gas at 1 bar, of rigid rotors with PBE0-D3(BJ)'s unscaled harmonic vibrations. The entropy of modes under about 100 cm⁻¹ is damped by Grimme's formula. Only one conformer counts, so entropies and free energies of floppy molecules are rough. All the methods share these terms, and the spin–orbit shift.", "charges_and_bond_orders": "Intrinsic charges and spin populations come from the DFT code's own form of intrinsic atomic orbitals, and bond orders are Wiberg–Mayer indices in similar orbitals.", "spin_orbit_coupling": "Only degenerate radicals' first-order lowering is counted, from their PBE0 orbitals, or for a free atom from the DFT code's built-in PBE atom."}, "check_against_measurements": "This kind of step is unchecked, as the check had no such case. On 16 measured enthalpies of reductive elimination (of H2, CH4, SiH4 or a halogen, mostly from groups 13 and 14), ωB97M-V is off by a mean of 11 kJ/mol (3.7%), and passes the marks that were set beforehand.", "check_of_the_search": "Of 139 random reactions that were searched again, with 2.5 times the effort and other random starts, 0 of 263 species and 2 of 32 saddles came out over 4 kJ/mol lower. The largest fall in a barrier was 41 kJ/mol (13%). The reaction enthalpies moved by a mean of 0.1 kJ/mol (0.04%). That leaves out 1 whose repeat hadn't ended.", "products_less_reactants": {"enthalpy_at_298_K_kJ_per_mol": {"ωB97M-V": 38.5, "PBE0-D3(BJ)": 42.8, "r²SCAN-D4": 33.2, "ωB97M(2)": 37.4}, "agreement": "The 4 values agree on its sign. They span 10 kJ/mol, or 25% of ωB97M-V's.", "its_parts_kJ_per_mol": {"ωB97M-V electronic energy": 50.1, "spin–orbit shift": 0.0, "PBE0-D3(BJ) zero-point energy": -16.3, "heating to 298 K": 4.7}, "PBE0-D3(BJ)_entropy_at_298_K_J_per_mol_K": 216, "ωB97M-V_Gibbs_energy_at_1_bar_kJ_per_mol": {"298 K": -26, "500 K": -68, "700 K": -109}, "D3(BJ)_dispersion's_part_of_PBE0's_value_kJ_per_mol": 33.9}, "barrier": {"path": "One step, in the reactant's spin, in which a hydrogen moves from the alkyl group's second carbon to the ligand's donor atom, whose bond to that group breaks. No other mechanism was searched, and one may be faster.", "search": "It's the lowest found in 48 tries with the learned potential OrbMol-v2, refined in PBE0-D3(BJ). Only the potential's own saddle, which lies close by, was followed downhill to both sides.", "check_against_measurements": "This kind of step is unchecked, as the check had no such case. A check on 9 measured activation energies (of β-hydride elimination from alkyls of B, Al and Ga, and of the decay of SiH4, Si2H6 and GeH4) missed its marks, as only 5 gave a saddle in PBE0. With ωB97M-V added for such saddles, 9 of the same cases give one, and ωB97M-V is off by a mean of 10 kJ/mol (6.3%), and most on Si2H6, whose saddle lies under its products. Its changes between like molecules are 83% off, and too few are clear for a verdict.", "from_the_separate_reactants_to_the_saddle_without_tunnelling": {"enthalpy_at_298_K_kJ_per_mol": {"ωB97M-V": 269.0, "PBE0-D3(BJ)": 262.3, "r²SCAN-D4": 259.5, "ωB97M(2)": 271.2}, "agreement": "The 4 values agree on its sign. They span 12 kJ/mol, or 4% of ωB97M-V's.", "its_parts_kJ_per_mol": {"ωB97M-V electronic energy": 285.0, "spin–orbit shift": 0.0, "PBE0-D3(BJ) zero-point energy": -15.1, "heating to 298 K": -0.8}, "PBE0-D3(BJ)_entropy_at_298_K_J_per_mol_K": -7, "ωB97M-V_Gibbs_energy_at_1_bar_kJ_per_mol": {"298 K": 271, "500 K": 273, "700 K": 274}, "D3(BJ)_dispersion's_part_of_PBE0's_value_kJ_per_mol": -3.2}, "saddle_in_PBE0-D3(BJ)": {"imaginary_wavenumber_cm⁻¹": 1177, "breaking": [{"bond": "C–H", "length_Å": 1.673, "order": 0.3}, {"bond": "N–C", "length_Å": 1.556, "order": 0.86}], "forming": [{"bond": "N–H", "length_Å": 1.162, "order": 0.55}], "moving_hydrogen's_intrinsic_charge_e": 0.28, "centre's_intrinsic_charge_e": 1.14, "atoms_Å": "Al 0.000 0.000 0.000; C 3.064 -0.687 -0.840; C 2.039 -1.798 -1.000; C 1.711 -2.004 -2.475; N 0.866 -1.546 -0.161; C 0.327 -2.709 0.544; C 1.280 -3.275 1.593; C -0.148 -3.824 -0.383; H 3.972 -0.905 -1.406; H 2.670 0.257 -1.226; H 3.333 -0.549 0.210; H 2.509 -2.717 -0.632; H 1.273 -1.105 -2.920; H 1.002 -2.821 -2.615; H 2.618 -2.249 -3.035; H -0.562 -2.352 1.075; H 0.784 -4.051 2.181; H 1.625 -2.497 2.275; H 2.158 -3.731 1.133; H -0.639 -4.609 0.196; H -0.857 -3.449 -1.121; H 0.687 -4.283 -0.915; C -0.556 0.708 -3.710; C -1.256 0.892 -2.391; C -1.947 -0.377 -1.926; N -0.043 1.186 -1.463; C 0.202 2.620 -1.191; C 1.477 2.772 -0.381; C 0.278 3.465 -2.454; H -0.912 -0.161 -4.268; H -0.588 1.589 -4.353; H 0.511 0.860 -2.432; H -1.938 1.744 -2.278; H -2.864 -0.531 -2.495; H -1.302 -1.241 -2.103; H -2.246 -0.363 -0.865; H -0.632 2.990 -0.588; H 1.451 2.182 0.540; H 2.347 2.465 -0.965; H 1.620 3.815 -0.092; H 1.090 3.130 -3.100; H 0.458 4.505 -2.174; H -0.643 3.425 -3.032; C -1.020 -0.985 3.438; C -0.501 0.327 2.854; C 1.006 0.435 3.038; N -0.870 0.567 1.461; C -2.025 1.444 1.265; C -3.338 0.839 1.751; C -1.841 2.842 1.855; H -2.078 -1.124 3.223; H -0.477 -1.841 3.038; H -0.889 -0.994 4.523; H -0.949 1.129 3.449; H 1.355 1.441 2.798; H 1.525 -0.271 2.384; H 1.299 0.208 4.066; H -2.128 1.580 0.182; H -4.180 1.481 1.479; H -3.345 0.733 2.838; H -3.501 -0.147 1.313; H -2.622 3.511 1.488; H -0.872 3.261 1.581; H -1.910 2.840 2.945"}}, "rates": {"method": "Transition-state theory for this one path, with no tunnelling or recrossing. It's capped where the step or its reverse would outrun the collisions of hard spheres 5 Å across. It's the forward rate alone, in the high-pressure limit, so a small molecule at a reactor's pressure can be far slower, and a surface far faster. The rates aren't checked against measurements, and an error of 10 kJ/mol changes one 8-fold at 300 °C. The methods share their entropies, whose error can be tenfold too, and isn't in the spread.", "200 °C": {"log10_of_the_rate_per_s": {"ωB97M-V": -17.1, "PBE0-D3(BJ)": -16.3, "r²SCAN-D4": -16.0, "ωB97M(2)": -17.3}, "spread_across_methods_in_powers_of_ten": 1.3, "in_ωB97M-V": {"set_by": "the saddle", "ΔH_kJ_per_mol": 269, "log10_of_the_prefactor_of_exp(−ΔH/RT)_per_s": 12.6}}, "300 °C": {"log10_of_the_rate_per_s": {"ωB97M-V": -11.8, "PBE0-D3(BJ)": -11.2, "r²SCAN-D4": -11.0, "ωB97M(2)": -12.0}, "spread_across_methods_in_powers_of_ten": 1.1, "in_ωB97M-V": {"set_by": "the saddle", "ΔH_kJ_per_mol": 269, "log10_of_the_prefactor_of_exp(−ΔH/RT)_per_s": 12.7}}, "400 °C": {"log10_of_the_rate_per_s": {"ωB97M-V": -8.1, "PBE0-D3(BJ)": -7.6, "r²SCAN-D4": -7.4, "ωB97M(2)": -8.3}, "spread_across_methods_in_powers_of_ten": 0.9, "in_ωB97M-V": {"set_by": "the saddle", "ΔH_kJ_per_mol": 269, "log10_of_the_prefactor_of_exp(−ΔH/RT)_per_s": 12.7}}}, "species": [{"species": "Al(NiPr2)3", "name": "tris(diisopropylamido)aluminium", "formula": "C18H42AlN3", "spin": "singlet", "starts_relaxed": {"by the learned potential": 72, "by DFT, until clearly higher": 2}, "in_PBE0-D3(BJ)": {"bonds_to_the_centre": [{"ligand": "NiPr2", "count": 3, "distances_Å": {"Al–N": 1.804}, "bond_order": 0.84, "relaxed_force_constant_N_per_m": 329, "ligand's_intrinsic_charge_e": -0.38}], "angles_degrees": {"N–Al–N": [115, 122, 123]}, "centre's_charge_e": {"intrinsic": 1.1, "Bader": 2.44}, "dipole_moment_D": 0.26, "highest_filled_level_eV": -5.64, "orbital_gap_eV": 5.41, "zero_point_energy_kJ_per_mol": 1539.6, "entropy_at_298_K_J_per_mol_K": 767, "strongest_harmonic_infrared_bands_[cm⁻¹,km/mol]": [[1001, 164], [1220, 312], [3047, 111], [3122, 299], [3132, 223]], "atoms_Å": "Al 0.000 0.000 0.000; C 3.569 0.130 -0.559; C 2.558 -0.865 -1.125; C 2.134 -0.446 -2.525; N 1.429 -1.077 -0.228; C 1.471 -2.331 0.524; C 2.737 -2.533 1.354; C 1.233 -3.549 -0.368; H 4.445 0.219 -1.206; H 3.120 1.123 -0.469; H 3.902 -0.172 0.434; H 3.082 -1.821 -1.236; H 1.589 0.500 -2.508; H 1.480 -1.196 -2.970; H 3.007 -0.322 -3.171; H 0.633 -2.292 1.227; H 2.650 -3.438 1.959; H 2.915 -1.693 2.025; H 3.618 -2.650 0.719; H 1.229 -4.469 0.222; H 0.275 -3.470 -0.883; H 2.014 -3.649 -1.125; C -1.418 0.254 -3.728; C -1.737 0.107 -2.243; C -1.717 -1.369 -1.880; N -0.836 0.836 -1.364; C -0.577 2.219 -1.713; C -1.834 3.075 -1.827; C 0.384 2.826 -0.705; H -0.407 -0.099 -3.942; H -2.120 -0.338 -4.319; H -1.494 1.287 -4.068; H -2.769 0.466 -2.097; H -2.495 -1.916 -2.415; H -0.751 -1.812 -2.131; H -1.903 -1.529 -0.810; H -0.074 2.263 -2.693; H -2.528 2.677 -2.568; H -2.362 3.128 -0.873; H -1.575 4.092 -2.130; H -0.057 2.858 0.294; H 0.660 3.843 -0.984; H 1.315 2.248 -0.654; C -2.149 2.062 2.034; C -1.893 0.563 2.149; C -2.992 -0.199 1.425; N -0.563 0.158 1.701; C 0.402 -0.067 2.776; C 0.709 1.188 3.589; C 0.025 -1.216 3.710; H -1.370 2.642 2.527; H -2.178 2.353 0.984; H -3.110 2.329 2.482; H -1.975 0.304 3.210; H -2.845 -1.277 1.521; H -3.000 0.061 0.364; H -3.975 0.052 1.831; H 1.334 -0.349 2.281; H 1.507 0.990 4.309; H -0.164 1.523 4.154; H 1.028 2.003 2.938; H 0.856 -1.450 4.378; H -0.224 -2.116 3.146; H -0.833 -0.967 4.339"}}, {"species": "Al(NHiPr)(NiPr2)2", "name": "bis(diisopropylamido)(isopropylamido)aluminium", "formula": "C15H36AlN3", "spin": "singlet", "starts_relaxed": {"by the learned potential": 52, "by DFT, until clearly higher": 2}, "in_PBE0-D3(BJ)": {"bonds_to_the_centre": [{"ligand": "NHiPr", "count": 1, "distances_Å": {"Al–N": 1.777}, "bond_order": 0.89, "relaxed_force_constant_N_per_m": 369, "ligand's_intrinsic_charge_e": -0.39}, {"ligand": "NiPr2", "count": 1, "distances_Å": {"Al–N": 1.799}, "bond_order": 0.8, "relaxed_force_constant_N_per_m": 337, "ligand's_intrinsic_charge_e": -0.36}, {"ligand": "NiPr2", "count": 1, "distances_Å": {"Al–N": 1.787}, "bond_order": 0.87, "relaxed_force_constant_N_per_m": 357, "ligand's_intrinsic_charge_e": -0.38}], "angles_degrees": {"N–Al–N": [119, 121]}, "centre's_charge_e": {"intrinsic": 1.12, "Bader": 2.44}, "dipole_moment_D": 0.39, "highest_filled_level_eV": -5.77, "orbital_gap_eV": 5.53, "zero_point_energy_kJ_per_mol": 1313.9, "entropy_at_298_K_J_per_mol_K": 719, "strongest_harmonic_infrared_bands_[cm⁻¹,km/mol]": [[1138, 106], [1222, 250], [3041, 176], [3114, 241], [3125, 285]], "atoms_Å": "Al 0.000 0.000 0.000; C 3.192 -0.999 -2.072; C 1.950 -0.118 -2.117; C 1.569 0.206 -3.556; N 0.847 -0.715 -1.389; H 2.993 -1.960 -2.557; H 3.485 -1.201 -1.040; H 4.035 -0.533 -2.588; H 2.186 0.826 -1.612; H 1.306 -0.710 -4.094; H 0.703 0.869 -3.585; H 2.392 0.685 -4.093; H 0.603 -1.617 -1.769; C -1.302 2.396 -0.950; C -0.167 2.833 -0.039; C 0.812 3.713 -0.810; N 0.454 1.657 0.535; C 1.451 1.869 1.566; C 0.878 2.481 2.840; C 2.124 0.543 1.879; H -2.051 1.819 -0.399; H -1.807 3.250 -1.402; H -0.918 1.777 -1.771; H -0.612 3.451 0.756; H 0.310 4.599 -1.206; H 1.239 3.155 -1.648; H 1.633 4.055 -0.179; H 2.235 2.548 1.195; H 0.389 3.437 2.644; H 0.139 1.809 3.284; H 1.667 2.659 3.575; H 2.608 0.126 0.992; H 2.884 0.652 2.655; H 1.390 -0.183 2.251; C -1.776 -0.870 3.288; C -2.025 -0.251 1.916; C -3.519 -0.154 1.624; N -1.277 -0.915 0.853; C -1.646 -2.299 0.583; C -2.269 -2.466 -0.798; C -0.468 -3.245 0.780; H -2.298 -0.310 4.068; H -0.710 -0.871 3.521; H -2.131 -1.903 3.334; H -1.640 0.774 1.956; H -3.695 0.336 0.665; H -4.029 0.419 2.402; H -3.987 -1.141 1.586; H -2.410 -2.593 1.311; H -3.151 -1.831 -0.899; H -1.565 -2.174 -1.582; H -2.565 -3.502 -0.981; H 0.352 -2.994 0.102; H -0.754 -4.283 0.592; H -0.087 -3.171 1.800"}}, {"species": "propene", "name": "propene", "formula": "C3H6", "smiles": "C=CC", "spin": "singlet"}], "run_times": ["search over shapes, conformers and spins, with the learned potential OrbMol-v2, 3 runs (9 to 64 atoms): 18 to 1,420 s each on 4 vCPUs (AMD EPYC).", "PBE0-D3(BJ) relaxations and vibrations, in the DFT code, 2 runs (55 to 64 atoms): 495 to 754 s each on 32 vCPUs (AMD EPYC).", "single points in four functionals, with PBE0's charges and bond orders, in the DFT code, 3 runs (55 to 64 atoms): 280 to 1,397 s each on 32 vCPUs (AMD EPYC, Intel Xeon).", "PBE0-D3(BJ) relaxations and vibrations, in the DFT code (9 atoms): 12 s on 4 vCPUs (AMD EPYC).", "single points in four functionals, with PBE0's charges and bond orders, in the DFT code (9 atoms): 27 s on 4 vCPUs (AMD EPYC).", "search for the saddle point, with the learned potential OrbMol-v2 (64 atoms): 5,331 s on 4 vCPUs (AMD EPYC).", "PBE0-D3(BJ) saddle search and vibrations, in the DFT code (64 atoms): 1,817 s on 32 vCPUs (Intel Xeon)."]}